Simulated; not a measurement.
{"formula": "In4SnTe7", "space_group": "Pmn2_1", "property": "spin–orbit splittings at the band edges", "method": {"name": "r²SCAN with spin–orbit coupling", "program": "dft", "known_error": "In our tests on 11 semiconductors with no atom heavier than tellurium, r²SCAN's split-off energies were typically 5% under the measured ones (in Carrier and Wei, arXiv:cond-mat/0403409), while its gaps are usually too narrow, and its spin splittings have had only one test against measurement (Sakano et al., arXiv:1205.3005)."}, "notes": ["The bands, and so the gap, were made self-consistent with spin–orbit coupling, with no atom moved.", "Coordinates of k are in the reciprocal axes of the conventional cell.", "The remaining notes are on the crystal's structure and ground state.", "Without spin–orbit coupling, a narrow gap in r²SCAN+rVV10 of a compound of Sb, Te, Hg or Tl can be too wide as well as too narrow."], "structure": {"cell": {"a": 17.086, "b": 7.496, "c": 7.067}, "sites": [["In", "4b", 0.1246, 0.1599, 0], ["In", "4b", 0.2474, 0.6754, 0.0017], ["Sn", "2a", 0, 0.44, 0.5352], ["Te", "2a", 0, 0.3849, 0.1099], ["Te", "4b", 0.1124, 0.148, 0.5979], ["Te", "4b", 0.1126, 0.8205, 0.1426], ["Te", "4b", 0.2294, 0.6862, 0.6022]], "relaxed_in": "r²SCAN+rVV10", "starting_structure": "a calculated one from the Alexandria database"}, "values": {"r²SCAN_gap_without_the_coupling_eV": 1.13, "r²SCAN_gap_with_the_coupling_eV": 1.07, "valence_top_at": "near k = (0, 0.25, 0)", "conduction_bottom_at": "near k = (0.04, 0.5, 0)", "valence_spin_splitting_meV": 100, "conduction_spin_splitting_meV": 6, "conduction_spin_splitting_coefficient_α_eV_Å": 0.21}, "ground_state": {"method": "r²SCAN+rVV10", "program": "dft", "energy_above_hull_meV_per_atom": 37, "magnetic_order": "none"}, "notes_on_the_results": {"notes": ["Without the coupling, neither edge is a threefold level that lies clear of the other bands, so no split-off energy is given.", "Spins at the valence edge: the band's two branches lie 101 meV apart, with their spins along [1 0 0]. The edge is a valley away from the k-points at which time reversal makes them meet, so it has no linear coefficient. Of such points the band comes nearest to the edge at the zone-boundary point k = (0.5, 0, 0), 26 meV lower, near which its branches part by 2αk, with α of 0.22 eV Å along [1 0 0] and next to nothing across it.", "Spins at the conduction edge: the band's two branches lie 6.1 meV apart. The edge lies 0.015 Å⁻¹ from the zone-boundary point k = (0, 0.5, 0), where time reversal makes them meet, and 1.4 meV lower than the band there. Near that point they part by 2αk, with a linear coefficient α of 0.21 eV Å across [0 0 1] and next to nothing along it. The spins circle round the point at right angles to k, in Rashba's pattern. Their component along any one axis makes up at most 51% of their squared length, with each direction of k weighted by its splitting squared. Rashba's pattern makes up 100% of the spins' squared length, with the same weights."]}, "run_times": {"this_property": ["r²SCAN single point (24 atoms, 12 k-points): 23 s on 4 vCPUs (AMD EPYC 9R45).", "r²SCAN single point (24 atoms, 48 k-points): 30 s on 16 vCPUs (AMD EPYC).", "r²SCAN single point with band energies, 2 runs (24 atoms, 12 k-points): 26 s (bands at 35 k-points) and 29 s (bands at 28 k-points) on 16 vCPUs (AMD EPYC).", "r²SCAN+SOC single point with band energies (24 atoms, 12 k-points, with a search for the band edges over many further k-points): 6.1 min on 16 vCPUs (AMD EPYC).", "Together these used 2.0 vCPU-hours."]}}